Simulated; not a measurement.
{"formula": "LaYCuZn", "space_group": "P4mm", "property": "relaxed structure and formation energy", "method": {"name": "r²SCAN", "program": "dft", "known_error": "On alloys and other crystals with few anions or none in our tests, it missed measured formation enthalpies by 0.05 eV per atom and volumes by 1.5% on average. Its competing phases and elements may have used any of our builds. Put on one zero, their energies agreed within 0.13 meV per atom in nine of ten, but about one magnetic run in fifty ended in another state."}, "notes": ["A learned potential took the relaxation's first steps, and DFT finished it. No distortion of lower symmetry was looked for, except any that an order of spins or orbitals brings, so the crystal may be unstable against one.", "The hull is built from a list of measured and predicted phases of these elements, in the same method. Most of those were relaxed by a learned potential and then loosely by DFT, which in a few left the potential's cell as it was.", "In our tests the cohesive energies of 22 transition metals missed by 0.4 eV per atom on average, and a compound carries its elements' errors in proportion.", "The states at the Fermi level are averaged over about 0.1 eV.", "Our list of phases has no other structure of this formula, so none was compared."], "caution": "Some of these results are doubtful; see the notes after them.", "structure": {"cell": {"a": 3.58, "c": 7.312}, "sites": [["La", "1a", 0, 0, 0], ["Y", "1a", 0, 0, 0.4842], ["Cu", "1b", 0.5, 0.5, 0.2765], ["Zn", "1b", 0.5, 0.5, 0.7177]], "relaxed_in": "r²SCAN", "before_relaxation": {"source": "a calculated one from the Alexandria database", "space_group": "P4mm", "cell": {"a": 3.602, "c": 7.321}, "sites": [["La", "1a", 0, 0, 0], ["Y", "1a", 0, 0, 0.4862], ["Cu", "1b", 0.5, 0.5, 0.2745], ["Zn", "1b", 0.5, 0.5, 0.7219]]}}, "values": {"formation_energy_eV_per_atom": -0.252, "energy_above_hull_meV_per_atom": 33, "cohesive_energy_eV_per_atom": 3.61, "band_gap_eV": 0.0, "states_at_fermi_level_per_eV_per_atom": 0.74, "unenhanced_sommerfeld_coefficient_mJ_per_K2_per_mol_of_atoms": 1.74, "density_g_per_cm3": 6.32, "volume_Å3_per_atom": 23.43, "magnetic_order": "ferromagnetic", "kind_of_order_is_decided_in_this_method": false, "net_moment_μB_per_formula_unit": 0.16, "dimensions_of_bonding": 3, "is_polar": true, "nearest_neighbours_Å": {"Y–Cu": 2.95, "Y–Zn": 3.05, "La–Cu": 3.24}, "neighbours": {"La": "4 Cu at 3.24 Å, 4 Zn at 3.27 Å, 2 Y at 3.54 and 3.77 Å and 4 La at 3.58 Å", "Y": "4 Cu at 2.95 Å, 4 Zn at 3.05 Å, 2 La at 3.54 and 3.77 Å and 4 Y at 3.58 Å", "Cu": "4 Y at 2.95 Å, 1 Zn at 3.23 Å and 4 La at 3.24 Å", "Zn": "4 Y at 3.05 Å, 1 Cu at 3.23 Å and 4 La at 3.27 Å"}, "shortest_distances_of_other_pairs_Å": {"Cu–Cu": 3.58, "Zn–Zn": 3.58}, "lowest_mixture_of_other_formulas": [{"formula": "YCu", "space_group": "Pnma", "share_of_atoms": 0.5, "formation_energy_eV_per_atom": -0.242, "structure_is_from": "the Materials Project"}, {"formula": "LaZn", "space_group": "Pm-3m", "share_of_atoms": 0.5, "formation_energy_eV_per_atom": -0.329, "structure_is_from": "the Materials Project"}], "energy_above_that_mixture_meV_per_atom": 33}, "notes_on_the_results": {"notes": ["The formation energy is relative to double hcp La, hcp Y (ferromagnetic in r²SCAN, unlike the real metal; the moments lower that metal by about 40 meV per Y atom), fcc Cu and hcp Zn.", "The magnetic order is undecided, since the lowest states are too close to rank with confidence. DFT often gives a metal weak moments that the real one lacks, so this one's may not be real."]}, "run_times": {"relaxation_and_ground_state": ["The learned potential PET-MAD, first guess at the structure, which DFT may not use (4 atoms): 11 s on 4 vCPUs (AMD EPYC).", "r²SCAN single point, 11 runs: from 4 s (4 atoms, 392 k-points, light settings) to 68 s (8 atoms, 192 k-points, spin-polarised, light settings) on 4 vCPUs (AMD EPYC), summing to 3.5 min.", "r²SCAN single point (8 atoms, 1,125 k-points, spin-polarised): 24 s on 16 vCPUs (AMD EPYC).", "r²SCAN relaxation (4 atoms, 432 k-points, 5 steps): 17 s on 4 vCPUs (AMD EPYC).", "r²SCAN relaxation, 3 runs (4 atoms, 2,250 k-points, 5 steps): from 18 s to 37 s (spin-polarised) on 16 vCPUs (AMD EPYC), summing to 90 s.", "r²SCAN single point with band energies (4 atoms, 2,250 k-points, bands at 234 k-points, spin-polarised): 37 s on 16 vCPUs (AMD EPYC).", "Together these used 56 vCPU-minutes."]}}